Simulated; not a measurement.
{"formula": "Li2InSn", "space_group": "Pmmn", "property": "electric field gradients and quadrupole couplings", "method": {"name": "r²SCAN", "program": "dft", "known_error": "In our tests on 74 crystals, 83 quadrupole couplings of various elements lay typically 10% from the measured ones, and within 25% four times in five, though small ones can be far off."}, "notes": ["The gradients are for atoms at rest. Vzz is the tensor's principal value of largest size. A coupling is the size of eQVzz/h, for the isotope's tabulated quadrupole moment Q (Stone, IAEA, INDC(NDS)-0833, 2021).", "Spin–orbit coupling is left out, which can move the gradients at and beside In and Sn. In our tests it moved some heavy elements' by next to nothing, and Bi's in Bi₂Se₃ by over half."], "caution": "Some of these results are doubtful; see the notes after them.", "structure": {"origin_choice": 2, "cell": {"a": 4.787, "b": 6.561, "c": 5.084}, "sites": [["Li", "4e", 0.25, 0.0009, 0.1777], ["In", "2a", 0.25, 0.25, 0.6825], ["Sn", "2b", 0.25, 0.75, 0.6953]], "relaxed_in": "r²SCAN", "starting_structure": "a calculated one from the Open Quantum Materials Database"}, "values": {"sites": {"Li": {"Vzz_1e21_V_per_m2": -0.01}, "In": {"Vzz_1e21_V_per_m2": 2.21, "asymmetry": 0.15, "Vzz_axis": "along b (towards a neighbouring Sn)", "isotope": "115In", "quadrupole_coupling_size_MHz": 41.3, "highest_NQR_line_MHz": 6.87}, "Sn": {"Vzz_1e21_V_per_m2": 4.46, "asymmetry": 0.79}}}, "ground_state": {"method": "r²SCAN", "program": "dft", "energy_above_hull_meV_per_atom": 9, "magnetic_order": "none"}, "notes_on_the_results": {"notes": ["By Löwdin's projections, In's p orbital along the axis of Vzz holds 0.74 electrons, and the two across it 0.79 each on average. These counts move charge from anions to cations, so they compare only between sites with like neighbours, and to about 0.03 electron. In our tests an imbalance of under 0.2 electron followed the gradient poorly.", "At Li and Sn, a coarser mesh of k-points may change the gradient by up to a quarter, or by 0.04 × 10²¹ V/m² where it is small.", "At Li the asymmetry comes out as 0.60, and 7Li's coupling and highest NQR line as 0.013 and 0.007 MHz. Only Vzz is given as a value, and it shows only that the gradient is near zero, since in a metal so small a one may be mostly the k-mesh's noise."]}, "run_times": {"this_property": ["r²SCAN single point with electric field gradients, 2 runs (8 atoms): 4 s (1,134 k-points) and 6 s (2,376 k-points) on 16 vCPUs (AMD EPYC).", "r²SCAN single point (8 atoms, 560 k-points): 9 s on 4 vCPUs (AMD EPYC).", "Together these used 3.3 vCPU-minutes."]}}